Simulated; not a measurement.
{"formula": "YInTe3", "space_group": "Ama2", "property": "effective masses", "method": {"name": "r²SCAN+rVV10 without spin–orbit coupling or phonons, as the bare bands' conductivity masses, averaged over each edge's carriers at 300 K", "program": "The DFT code and BoltzTraP2 26.3.1", "known_error": "In our tests against HSE06 with spin–orbit coupling, r²SCAN's mean masses were 8% off for the electrons of 12 semiconductors and 13% off for the holes of nine, which were mostly too light."}, "notes": ["The layers lie in the ac plane.", "A carrier's mass is the harmonic mean over directions.", "The distance to the next band is the least at one k-point, among the states within 0.1 eV of the edge.", "Spin–orbit coupling on its heavy atoms can change the masses markedly.", "Coordinates of k are in the reciprocal axes of the conventional cell.", "The remaining notes are on the crystal's structure and ground state.", "Without spin–orbit coupling, a narrow gap in r²SCAN+rVV10 of a compound of Sb, Te, Hg or Tl can be too wide as well as too narrow.", "With spin–orbit coupling a gap in r²SCAN+rVV10 is usually too narrow, so it needn't be nearer the real one than the gap without."], "values": {"electron_mass_mₑ": 0.37, "electron_masses_by_direction_mₑ": {"along a": 0.26, "along c": 0.31, "along b": 1.1}, "electron_mass_within_layers_mₑ": 0.28, "electron_density_of_states_mass_mₑ": 0.48, "effective_density_of_conduction_states_at_300_K_per_cm3": 8.3e+18, "conduction_bottom_at": "zone-boundary point k = (0, 1, 0)", "distance_to_the_next_conduction_band_eV": 0.0, "hole_mass_mₑ": 0.44, "hole_masses_by_direction_mₑ": {"along a": 0.2, "along c": 0.83, "along b": 1.4}, "hole_mass_within_layers_mₑ": 0.33, "hole_density_of_states_mass_mₑ": 0.55, "effective_density_of_valence_states_at_300_K_per_cm3": 1e+19, "valence_top_at": "Γ", "distance_to_the_next_valence_band_eV": 0.1}, "structure": {"cell": {"a": 4.418, "b": 23.582, "c": 7.241}, "sites": [["Y", "4b", 0.25, 0.1684, 0], ["In", "4b", 0.25, 0.3759, 0.0702], ["Te", "4b", 0.25, 0.0679, 0.7297], ["Te", "4b", 0.25, 0.2709, 0.2661], ["Te", "4b", 0.25, 0.3966, 0.6966]], "relaxed_in": "r²SCAN+rVV10", "starting_structure": "a calculated one from the Alexandria database"}, "ground_state": {"method": "r²SCAN+rVV10", "program": "dft", "energy_above_hull_meV_per_atom": 41, "magnetic_order": "none"}, "run_times": {"this_property": ["r²SCAN+rVV10 single point with band energies, 6 runs (10 atoms, 32 k-points): from 13 s (bands at 39 k-points) to 52 s (bands at 320 k-points) on 16 vCPUs (AMD EPYC), summing to 3.5 min.", "BoltzTraP2, band interpolation and Boltzmann transport (10 atoms, 6 bands, 644 irreducible k-points): 18 s on 4 vCPUs (AMD EPYC).", "Together these used 57 vCPU-minutes."]}}